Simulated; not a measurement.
{"formula": "NaYP4O12", "space_group": "P2_1/c", "property": "band gap", "method": {"name": "HSE06, without phonons or spin–orbit coupling, but for the values that name the coupling", "program": "dft"}, "notes": ["Coordinates of k are in the reciprocal axes of the conventional cell."], "values": {"band_gap_eV": 7.72, "gap_type": "direct", "valence_top_at": "Γ", "conduction_bottom_at": "Γ", "least_direct_gap_eV": 7.72, "band_gap_with_spin_orbit_eV": 7.72}, "structure": {"cell": {"a": 7.164, "b": 13.016, "c": 12.008, "beta": 125.96}, "sites": [["Na", "4e", 0.0617, 0.2226, 0.0621], ["Y", "4e", 0.4633, 0.2188, 0.9765], ["P", "4e", 0.0054, 0.6029, 0.2563], ["P", "4e", 0.1126, 0.6153, 0.7366], ["P", "4e", 0.3445, 0.6289, 0.1968], ["P", "4e", 0.4323, 0.0912, 0.7011], ["O", "4e", 0.0741, 0.5127, 0.7913], ["O", "4e", 0.0941, 0.6272, 0.1648], ["O", "4e", 0.0995, 0.1488, 0.8974], ["O", "4e", 0.1927, 0.6102, 0.4069], ["O", "4e", 0.2049, 0.167, 0.2965], ["O", "4e", 0.2213, 0.6891, 0.8528], ["O", "4e", 0.2926, 0.5808, 0.706], ["O", "4e", 0.3308, 0.7122, 0.1071], ["O", "4e", 0.346, 0.1631, 0.5839], ["O", "4e", 0.3524, 0.5216, 0.1353], ["O", "4e", 0.3647, 0.111, 0.7952], ["O", "4e", 0.4758, 0.1328, 0.1521]], "relaxed_in": "r²SCAN", "starting_structure": "a calculated one from the Materials Project"}, "ground_state": {"method": "r²SCAN", "program": "dft", "energy_above_hull_meV_per_atom": 0, "band_gap_eV": 6.54, "magnetic_order": "none"}, "notes_on_the_results": {"notes": ["The valence bands are as high at a point near k = (0.26, 0, −0.27), to within 0.01 eV.", "Spin–orbit coupling doesn't change the gap in r²SCAN on this structure, and so is taken not to change HSE06's."], "on_the_method": {"known_error": "In our tests on 19 crystals other than halides to which it gave over 6 eV, HSE06 missed the measured gap, mostly an edge of absorption, by 0.65 eV on average, and was usually too narrow."}}, "run_times": {"this_property": ["HSE06 single point with band energies (72 atoms, 8 k-points, bands at 5 k-points): 85 s on 32 vCPUs (Intel Xeon).", "r²SCAN+SOC single point with band energies (72 atoms, 12 k-points, with a search for the band edges over many further k-points): 50 s on 16 vCPUs (AMD EPYC).", "Together these used 59 vCPU-minutes.", "Of these, the runs added for a study of the band edges with spin–orbit coupling (methods run: r²SCAN+SOC) used 13 vCPU-minutes.", "A calculation may also rest on runs that weren't added for it."]}}